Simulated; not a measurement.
{"formula": "Co2VSi", "space_group": "P4/mmm", "property": "optical response and colour of a metal", "method": {"name": "r²SCAN", "program": "dft", "known_error": "In our tests on 21 metals, its reflectance near 633 nm missed the measured one by 4 percentage points in the median, but by 19 to 28 in copper, TiN and AuAl₂, and in an earlier test by 38 in VN."}, "notes": ["The spectrum is that of independent particles, without local fields or spin–orbit coupling. The free electrons' damping isn't calculated, but taken as 0.1 eV. The transitions between bands are smeared by 0.1 eV, and their lifetimes, which would smooth peaks and dips, are left out.", "A reflectance is a flat surface's at normal incidence, and the colour is that of its mirror reflection in daylight. They and ε are means over polarisations. The film is free-standing and has that mean ε, and the sunlight is AM1.5G. The sphere is far smaller than the wavelength, and a value for a range is a mean over photon energy. The dip is the lowest clear local minimum from 390 to 750 nm, and its place is only rough.", "The lowest plasmon is taken as the first energy at which ε₁ rises through zero with an ε₂ under 2, or under 5 if that zero is sharp. The strongest peak of energy loss can lie far higher. Over 8 eV ε₁ often grazes zero, so the plasmon can be many eV wide, and another zero could have counted. Its energy hasn't been tested against measurement.", "The remaining notes are on the crystal's structure and ground state.", "r²SCAN puts the magnetic metals Cr, Fe and Co too low in energy beside many of their compounds, so one that has been made can seem unstable, most of all where that element is among its competing phases."], "structure": {"cell": {"a": 2.605, "c": 6.384}, "sites": [["Co", "2g", 0, 0, 0.2825], ["V", "1c", 0.5, 0.5, 0], ["Si", "1d", 0.5, 0.5, 0.5]], "relaxed_in": "r²SCAN", "starting_structure": "a calculated one from the Alexandria database"}, "values": {"unscreened_plasma_energy_of_free_electrons_eV": 4.28, "least_unscreened_plasma_energy_over_polarisations_eV": 4.15, "polarisation_of_plasmon_and_onset": "none, as they are those of the mean ε", "lowest_plasmon_eV": 21.53, "interband_onset_eV": null, "reflectance_percent": {"450 nm": 57, "550 nm": 55, "633 nm": 51, "650 nm": 51}, "permittivity_at_633_nm": {"ε1": 11, "ε2": 23}, "dip_in_reflectance": {"wavelength_nm": 650, "reflectance_percent": 51}, "interband_ε2": {"0.5 eV": 24, "0.75 eV": 29, "1 eV": 35, "1.25 eV": 31, "1.5 eV": 27, "2 eV": 23, "3 eV": 22, "5 eV": 7.9}, "colour_CIELAB": {"L*": 79, "a*": -2, "b*": -2, "C*": 3}, "sunlight_absorbed_by_an_opaque_piece_percent": 43, "daylight_through_a_10_nm_film_percent": 15, "width_of_hyperbolic_range_eV": 0.0, "absorption_of_a_small_sphere_in_water_um2_per_um3": {"400 to 700 nm": 9.7, "700 to 1350 nm": 4.3}, "mean_interband_ε2_from_800_to_2500_nm": 30}, "ground_state": {"method": "r²SCAN", "program": "dft", "energy_above_hull_meV_per_atom": 152, "magnetic_order": "none"}, "notes_on_the_results": {"notes": ["The free electrons' plasma energy is 4.28 eV (4.3 across c and 4.1 along c). The mean ε₁ first rises through zero at 0.67 eV, but with an ε₂ of 32 that is too damped to count as a plasmon. The lowest zero that is sharp, or has little loss, is the plasmon at 21.53 eV.", "Up to 8 eV, the mean ε₂ of the transitions between bands has local peaks of 36 at 1.1 eV and 29 at 2.4 eV. It is already over 1 at 0.3 eV, the lowest energy that is looked at, so no onset is given. A clear window, in which it stays under 1 just above the plasmon, is looked for only where the plasmon lies under 5 eV.", "The absorption of a small sphere of it in water has no strong, clear peak between 0.5 and 5 eV, but rises to 60 μm² per μm³ by 5 eV. The sphere's plasmon needs ε₁ near −3.5 and a small ε₂.", "From 4.89 eV to 5.85 eV, ε₁ is negative for one polarisation and positive for another, and that is the widest of several such stretches. But to count as hyperbolic it has to be larger in size than ε₂ in both, and no such range is 0.05 eV wide. Within that stretch it comes nearest at 5.36 eV, where ε is −3.6 + 8.0i across c and 2.8 + 8.1i along c.", "The remaining notes are on the crystal's structure and ground state.", "The crystal lies 152 meV per atom above another structure of this formula, one from the Materials Project in space group Fm-3m."]}, "run_times": {"this_property": ["r²SCAN single point with independent-particle optics (4 atoms, 1,352 k-points, 676-point k-mesh for the optics, 58 bands, k·p interpolation between the k-points): 50 s on 4 vCPUs (Intel Xeon)."]}}